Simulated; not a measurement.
{"formula": "Na2PbNpI8", "space_group": "P2/m", "property": "orbital make-up of the electronic states", "method": {"name": "r²SCAN+U (U = 1 eV on Np), with Löwdin's projections of the states", "program": "dft", "known_error": "We haven't tested it with a U on an f shell, and without a U another choice of orbitals often changes a share by 10 to 60% of itself, and typically moves a centre by 0.1 eV, or by 0.3 for an early metal's d and 0.7 for a metal's p."}, "notes": ["The DFT code projects the states on free atoms' orbitals, made orthogonal by Löwdin's method, and our own script averages over energy, so counts and shares are approximate.", "A shell's centre is the mean energy of the middle 80% of its filled states, over all its element's atoms, and its marks are the means around their 10% and 90% points. Its count includes its share of the bonds, so a formally empty shell has one too.", "Energies are from the valence-band top, and states are counted down to −12 eV, or −17 for Pb 6s, Pb 6p, Np 6d and I 5p. A shell may have gaps between its marks, so its centre is a mean and needn't be a level. Weight in a distant band can pull a mark far out, and the centre too.", "The U lowers the filled states of the shell that it acts on and raises the empty ones, so these figures depend on its size.", "In reality the 5f states of Np are much changed by spin–orbit coupling and by correlation, which are left out, so their figures are only a rough guide.", "The shares of the highest filled and the lowest empty state are means over any states that are degenerate with them. Those within 0.3 eV can differ, since a flatter band nearby can outweigh that state.", "The rest of the states lies in shells that aren't named, such as most elements' outer s, or in no orbital, as between the atoms. Most metals' empty p shells aren't projected on, so their neighbours' counts and shares take in part of that weight.", "The d shell of Np is wide enough to take in part of the neighbours' states, so its weight in the filled states can be too high.", "These states are calculated without spin–orbit coupling, which would split I 5p and Pb 6p.", "The remaining notes are on the crystal's structure and ground state.", "The ground state's moments on neptunium are the spins alone, without the orbital moments that spin–orbit coupling brings. The real moments on neptunium, and their order, may be quite different, or they may vanish.", "r²SCAN+U can choose the wrong magnetic order, or give one to a crystal that really has none."], "caution": "The crystal's structure or ground state is in some doubt; see the notes after the results.", "values": {"filled_shells": {"Pb 6s": {"electrons_per_atom": 2.0, "centre_eV": -7.13, "lower_mark_eV": -8.7, "upper_mark_eV": -2.1}, "Pb 6p": {"electrons_per_atom": 1.5, "centre_eV": null, "lower_mark_eV": null, "upper_mark_eV": -1.6}, "Np 6d": {"electrons_per_atom": 2.3, "centre_eV": null, "lower_mark_eV": null, "upper_mark_eV": -1.7}, "Np 5f": {"electrons_per_atom": 3.9, "centre_eV": -2.1, "lower_mark_eV": -2.5, "upper_mark_eV": -1.1}, "I 5p": {"electrons_per_atom": 5.3, "centre_eV": -1.65, "lower_mark_eV": -2.9, "upper_mark_eV": -0.6}}, "shares_within_0.3_eV_of_the_valence_band_top_percent": {"I 5p": 91, "Pb 6s": 6, "Np 5f": 1, "Np 6d": 1, "Pb 6p": 1, "the rest": 1}, "shares_within_0.3_eV_of_the_conduction_band_bottom_percent": {"Np 5f": 80, "I 5p": 19, "the rest": 1}, "shares_of_the_highest_filled_state_percent": {"I 5p": 86, "Pb 6s": 9, "Np 5f": 3, "the rest": 1}, "shares_of_the_lowest_empty_state_percent": {"Np 5f": 82, "I 5p": 16, "the rest": 2}}, "structure": {"cell": {"a": 7.223, "b": 9.348, "c": 7.692, "beta": 92.76}, "sites": [["Na", "2i", 0, 0.2419, 0], ["Pb", "1g", 0.5, 0, 0.5], ["Np", "1h", 0.5, 0.5, 0.5], ["I", "2m", 0.2406, 0, 0.1592], ["I", "2n", 0.2516, 0.5, 0.1747], ["I", "4o", 0.2644, 0.2692, 0.6524]], "relaxed_in": "r²SCAN+U (U = 1 eV on Np)", "starting_structure": "a calculated one from the Alexandria database"}, "ground_state": {"method": "r²SCAN+U", "program": "dft", "energy_above_hull_meV_per_atom": 55, "magnetic_order": "antiferromagnetic", "kind_of_order_is_decided_in_this_method": false}, "notes_on_the_results": {"notes": ["Part of Pb 6p lies far down, among the s bands, which pull its lower mark down to −11.2 eV, and can pull its centre too, which comes out at −3.30 eV, so neither is given as a value.", "Part of Np 6d lies far down, among the s bands, which pull its lower mark down to −12.1 eV, and can pull its centre too, which comes out at −3.59 eV, so neither is given as a value.", "The remaining notes are on the crystal's structure and ground state.", "The magnetic order is undecided, since the lowest states are too close to rank with confidence. The spins lie 7.2 Å or more apart and hardly couple, so they would be paramagnetic at all but the lowest temperatures.", "The gap depends on the order: in r²SCAN+U and on the same k-points, another state, with a net moment of 3.0 μB per formula unit, has a gap that is 0.05 eV narrower.", "The electrons with a U may settle in several states, and this is the lowest that a search found in this cell.", "The ground state's band edges weren't searched for again with spin–orbit coupling, so its gap with that may be too wide."]}, "run_times": {"this_property": ["r²SCAN+U single point with density of states (24 atoms, 36 k-points, 192-point k-mesh for the density of states, spin-polarised): 5.3 min on 16 vCPUs (Intel Xeon)."]}}